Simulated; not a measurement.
{"formula": "YOF", "space_group": "P4/nmm", "property": "large polarons", "method": {"name": "r²SCAN, by Fröhlich's model and Feynman's solution of it, from the band masses, the Born charges and the vibrations at Γ", "program": "dft", "known_error": "In our tests on six simple semiconductors and halides, the electrons' coupling lay within 20% of the value that follows from measurements in five (listed by Devreese, arXiv:cond-mat/0004497) and was half of it in CuCl (whose measured phonon we took from memory), and holes, edges of d or f bands and compounds of Pb, Bi or Po weren't tested."}, "notes": ["The remaining notes are on the crystal's structure and ground state.", "A crystal with this formula and space group has been made, but this one began from another, predicted structure, and needn't have the same arrangement of atoms.", "The gap in r²SCAN is typically 20 to 30% too narrow, by our tests."], "caution": "Some of these results are doubtful; see the notes after them.", "values": {"electron_frohlich_coupling": null, "electron_polaron_binding_meV": null, "electron_polaron_mass_m_e": null, "hole_frohlich_coupling": null, "hole_polaron_binding_meV": null, "hole_polaron_mass_m_e": null, "mean_longitudinal_polar_phonon_meV": null}, "structure": {"origin_choice": 2, "cell": {"a": 3.866, "c": 5.495}, "sites": [["Y", "2c", 0.25, 0.25, 0.1971], ["O", "2a", 0.75, 0.25, 0], ["F", "2c", 0.25, 0.25, 0.5988]], "relaxed_in": "r²SCAN", "starting_structure": "a guess, made by putting other elements into a known structure and scaling its cell"}, "ground_state": {"method": "r²SCAN", "program": "dft", "energy_above_hull_meV_per_atom": 114, "magnetic_order": "none"}, "notes_on_the_results": {"notes": ["A vibration at Γ is imaginary, at 93i cm⁻¹, so the crystal would distort. That vibration's kinetic energy is 84% F and 15% Y. The model can't be solved with that vibration. ε∞, which doesn't depend on the vibrations, is 3.18.", "The remaining notes are on the crystal's structure and ground state.", "The crystal lies 114 meV per atom above another structure of this formula, a measured one (COD 2106385) in space group R-3m."]}, "run_times": {"this_property": ["r²SCAN DFPT Γ-point phonons, permittivity and Born charges with their ground state (6 atoms, 108 k-points, further k-points of its own for the field's response): 21 s on 4 vCPUs (AMD EPYC).", "r²SCAN single point with band energies, 3 runs (6 atoms, 108 k-points): from 5 s (bands at 1 k-point) to 8 s (bands at 190 k-points) on 4 vCPUs (AMD EPYC), summing to 20 s.", "Together these used 2.7 vCPU-minutes."]}}